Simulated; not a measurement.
{"formula": "CaFeGe2O6", "space_group": "C2/c", "property": "vacancy", "of": {"defect": "O vacancy", "charge": 0}, "method": {"name": "r²SCAN+U (U = 2.5 eV on Fe) supercell, relaxed in a fixed cell", "program": "dft", "known_error": ""}, "notes": ["Only the neutral defect was calculated, though in a crystal with a gap a charged one may cost less.", "An element's sites are numbered in the order in which the structure lists them.", "The remaining notes are on the crystal's structure and ground state.", "In our tests on oxides, the gap in r²SCAN with a U missed measured ones by 0.5 eV on average, and was about as often too wide as too narrow.", "r²SCAN+U can choose the wrong magnetic order, or give one to a crystal that really has none."], "caution": "Some of these results are doubtful; see the notes after them.", "structure": {"cell": {"a": 10.187, "b": 9.056, "c": 5.434, "beta": 103.83}, "sites": [["Ca", "4e", 0, 0.1948, 0.25], ["Fe", "4e", 0, 0.588, 0.25], ["Ge", "8f", 0.2139, 0.0985, 0.7714], ["O", "8f", 0.1117, 0.4053, 0.142], ["O", "8f", 0.1323, 0.258, 0.652], ["O", "8f", 0.1427, 0.0332, 0.0233]], "relaxed_in": "r²SCAN+U (U = 2.5 eV on Fe)", "starting_structure": "a calculated one from the Materials Project"}, "values": {"formation_energy_with_its_atom_put_in_its_element_eV": null, "element_as": null, "change_of_net_moment_muB": null}, "ground_state": {"method": "r²SCAN+U", "program": "dft", "energy_above_hull_meV_per_atom": 6, "magnetic_order": "antiferromagnetic"}, "notes_on_the_results": {"notes": ["Those differ slightly, which adds to the error of any difference between the runs, and can by itself fail a check.", "Its energy isn't settled. It changes how the orbitals are filled over 5.0 Å away, so the supercell has left the crystal's state. In a supercell of 80 atoms that repeats every 10.3 Å, the calculation gave 3.55 eV for the vacancy on O2, against O₂'s fitted energy. The vacancy is set against the supercell relaxed without it, which lies 0.03 eV under the undistorted crystal. A lone vacancy's energy in this crystal may be very different, so nothing here counts as a value. A learned potential (PET-OMat) gave DFT its first guess."]}, "run_times": {"this_property": ["The learned potential PET-OMat, relaxations of a supercell with a vacancy (79 atoms, 3 defect positions): 1.8 min on 16 vCPUs (Intel Xeon).", "r²SCAN+U relaxation in a fixed cell, 2 runs (79 atoms, 6 k-points, spin-polarised): 38 min (9 steps) and 54 min (11 steps) on 16 vCPUs (Intel Xeon).", "r²SCAN+U relaxation in a fixed cell, 8 runs (6 k-points, spin-polarised): from 2.2 min (80 atoms, 8 steps) to 5.2 min (79 atoms, 13 steps) on 16 vCPUs (Intel Xeon), summing to 31 min.", "r²SCAN+U single point, 5 runs (spin-polarised): from 27 s (40 atoms, 12 k-points) to 7.5 min (80 atoms, 3×3×3 k-mesh) on 16 vCPUs (Intel Xeon), summing to 18 min.", "Together these used 38 vCPU-hours.", "Its runs, timed or not, include those on the perfect crystal, but not any shared ones behind its element's energy."]}}